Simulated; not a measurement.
{"formula": "MgZr4O9", "space_group": "C2/m", "property": "relaxed structure and formation energy", "method": {"name": "r²SCAN", "program": "dft", "known_error": "On oxides and halides in our tests, it missed measured formation enthalpies by 0.07 eV per atom and volumes by 1% on average. Its competing phases and elements may have used any of our builds. Put on one zero, their energies agreed within 0.13 meV per atom in nine of ten, but about one magnetic run in fifty ended in another state."}, "notes": ["A learned potential took the relaxation's first steps, and DFT finished it. No distortion of lower symmetry was looked for, except any that an order of spins or orbitals brings, so the crystal may be unstable against one.", "The hull is built from a list of measured and predicted phases of these elements, in the same method. Most of those were relaxed by a learned potential and then loosely by DFT, which in a few left the potential's cell as it was.", "In our tests the cohesive energies of 22 transition metals missed by 0.4 eV per atom on average, and a compound carries its elements' errors in proportion.", "A label such as Mg1 counts that element's sites, in the structure's order.", "The formation energy is relative to hcp Mg, ω-Zr (lower in r²SCAN than its usual form) and O₂ molecules.", "Our list of phases has no other structure of this formula, so none was compared.", "The relaxed crystal is itself among the listed phases, one from the Materials Project.", "The gap in r²SCAN is typically 20 to 30% too narrow, by our tests."], "structure": {"cell": {"a": 32.286, "b": 3.423, "c": 5.978, "beta": 91.38}, "sites": [["Mg", "2a", 0, 0, 0], ["Mg", "2d", 0, 0.5, 0.5], ["Zr", "4i", 0.0793, 0, 0.679], ["Zr", "4i", 0.1874, 0, 0.3978], ["Zr", "4i", 0.2937, 0, 0.1156], ["Zr", "4i", 0.4003, 0, 0.8212], ["O", "4i", 0.0169, 0, 0.7016], ["O", "4i", 0.0653, 0, 0.0602], ["O", "4i", 0.1226, 0, 0.3966], ["O", "4i", 0.179, 0, 0.7609], ["O", "4i", 0.2289, 0, 0.1201], ["O", "4i", 0.2857, 0, 0.4776], ["O", "4i", 0.3349, 0, 0.8364], ["O", "4i", 0.3946, 0, 0.1773], ["O", "4i", 0.4391, 0, 0.5491]], "relaxed_in": "r²SCAN", "before_relaxation": {"source": "a calculated one from the Alexandria database", "space_group": "C2/m", "cell": {"a": 32.803, "b": 3.465, "c": 6.03, "beta": 91.21}, "sites": [["Mg", "2a", 0, 0, 0], ["Mg", "2d", 0, 0.5, 0.5], ["Zr", "4i", 0.0789, 0, 0.678], ["Zr", "4i", 0.1868, 0, 0.3974], ["Zr", "4i", 0.2933, 0, 0.1169], ["Zr", "4i", 0.4002, 0, 0.8231], ["O", "4i", 0.0168, 0, 0.7012], ["O", "4i", 0.0652, 0, 0.0587], ["O", "4i", 0.1223, 0, 0.3954], ["O", "4i", 0.1792, 0, 0.7608], ["O", "4i", 0.2288, 0, 0.1206], ["O", "4i", 0.2862, 0, 0.4789], ["O", "4i", 0.3352, 0, 0.8382], ["O", "4i", 0.395, 0, 0.1793], ["O", "4i", 0.4394, 0, 0.5509]]}}, "values": {"formation_energy_eV_per_atom": -3.568, "energy_above_hull_meV_per_atom": 64, "cohesive_energy_eV_per_atom": 7.14, "band_gap_eV": 4.28, "gap_is_direct": false, "least_direct_gap_eV": 4.38, "density_g_per_cm3": 5.36, "volume_Å3_per_atom": 11.8, "magnetic_order": "none", "dimensions_of_bonding": 3, "is_polar": false, "nearest_neighbours_Å": {"Mg–O": 1.88, "Zr–O": 2.02}, "neighbours": {"Mg1": "4 O (2 at 1.88 and 2 at 2.13 Å, the nearest two 180° apart) [MgO₄ square, uneven bonds, angles 81 to 99°]", "Mg2": "6 O (2 at 1.99 and 4 at 2.16 Å) [MgO₆ octahedron, angles 75 to 105°]", "Zr1, Zr2, Zr3 and Zr4": "7 O at 2.02 to 2.33 Å", "O1": "3 Mg (1 at 1.88 and 2 at 2.16 Å) and 1 Zr at 2.02 Å", "O2 and O9": "1 Mg at 1.99 to 2.13 Å and 3 Zr at 2.08 to 2.33 Å", "O3, O5 and O7": "4 Zr at 2.09 to 2.32 Å", "O4, O6 and O8": "3 Zr at 2.05 to 2.19 Å"}, "shortest_distances_of_other_pairs_Å": {"Mg–Zr": 3.24, "Zr–Zr": 3.42, "Mg–Mg": 3.42}, "lowest_mixture_of_other_formulas": [{"formula": "ZrO2", "space_group": "P2_1/c", "share_of_atoms": 0.857, "formation_energy_eV_per_atom": -3.742, "structure_is_from": "the Materials Project"}, {"formula": "MgO", "space_group": "Fm-3m", "share_of_atoms": 0.143, "formation_energy_eV_per_atom": -2.973, "structure_is_from": "the Materials Project"}], "energy_above_that_mixture_meV_per_atom": 64}, "notes_on_the_results": {"notes": ["Through its 4 O, Mg1 shares edges with 2 Zr, and corners with 4 Mg (Mg–O–Mg 117°) and 4 Zr. Through its 6 O, Mg2 shares edges with 2 Mg and 4 Zr, and corners with 4 Mg (Mg–O–Mg 117°) and 2 Zr. Through its 7 O, Zr1 shares edges with 3 Mg and 6 Zr, and a corner with 1 Zr. Through their 7 O, Zr2 and Zr3 each share edges with 8 Zr, and corners with 2 Zr. Through its 7 O, Zr4 shares edges with 8 Zr, and corners with 3 Mg and 1 Zr.", "No moments survive from a start with parallel spins.", "The band gap is indirect, from the zone-boundary point k = (1, 0, 0) to the zone-boundary point k = (1, 0, −0.5). The least direct gap lies at Γ. Here k is in the reciprocal axes of the conventional cell."]}, "run_times": {"relaxation_and_ground_state": ["The learned potential PET-MAD, first guess at the structure, which DFT may not use (28 atoms): 27 s on 4 vCPUs (AMD EPYC).", "r²SCAN single point, 2 runs (28 atoms): 7 s (49 k-points, spin-polarised) and 11 s (144 k-points) on 16 vCPUs (AMD EPYC).", "r²SCAN relaxation (28 atoms, 49 k-points, 5 steps): 11 s on 16 vCPUs (AMD EPYC).", "r²SCAN single point with band energies, 3 runs (28 atoms, 49 k-points): from 7 s (bands at 11 k-points) to 11 s (bands at 71 k-points) on 16 vCPUs (AMD EPYC), summing to 27 s.", "Together these used 17 vCPU-minutes."]}}